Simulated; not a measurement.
{"formula": "Pd2IrTe6", "space_group": "C2/m", "property": "orbital make-up of the electronic states", "method": {"name": "r²SCAN+rVV10, with Löwdin's projections of the states", "program": "our DFT code", "known_error": "In our tests on 61 crystals, our DFT code and VASP agreed within 0.05 eV on a centre and 1 point on a share nine times in ten, but another choice of orbitals often changes a share by 10 to 60% of itself, and typically moves a centre by 0.1 eV, or by 0.3 for an early metal's d and 0.7 for a metal's p."}, "notes": ["Our DFT code projects the states on free atoms' orbitals, made orthogonal by Löwdin's method, and our own script averages over energy, so counts and shares are approximate.", "A shell's centre is the mean energy of the middle 80% of its filled states, over all its element's atoms, and its marks are the means around their 10% and 90% points. Its count includes its share of the bonds, so a formally empty shell has one too.", "Energies are from the Fermi level, and states are counted down to −12 eV, or −17 for Te 5s and Te 5p. A shell may have gaps between its marks, so its centre is a mean and needn't be a level. Weight in a distant band can pull a mark far out, and the centre too.", "Densities of states are of both spins, and are converged to about 5%, except beside narrow peaks and in dips. Those at the Fermi level are averaged over about 0.1 eV, so beside a steep edge they take in its tail.", "The rest of the states lies in shells that aren't named, such as most elements' outer s, or in no orbital, as between the atoms. Most metals' empty p shells aren't projected on, so their neighbours' counts and shares take in part of that weight.", "These states are calculated without spin–orbit coupling, which would split Ir 5d and Te 5p."], "values": {"filled_shells": {"Pd 4d": {"electrons_per_atom": 9.1, "centre_eV": -3.92, "lower_mark_eV": -5.3, "upper_mark_eV": -2.3}, "Ir 5d": {"electrons_per_atom": 8.1, "centre_eV": -2.86, "lower_mark_eV": -5.3, "upper_mark_eV": -1.0}, "Te 5s": {"electrons_per_atom": 1.9, "centre_eV": -11.59, "lower_mark_eV": -12.7, "upper_mark_eV": -7.1}, "Te 5p": {"electrons_per_atom": 4.1, "centre_eV": -3.27, "lower_mark_eV": -5.6, "upper_mark_eV": -0.7}}, "states_at_the_fermi_level_per_eV_per_atom": 0.4, "mean_states_per_eV_per_atom_in_ranges_from_the_fermi_level": {"−1.5 to 0 eV": 0.66, "−0.3 to 0 eV": 0.42, "0 to 0.3 eV": 0.4, "0 to 1.5 eV": 0.53}, "shares_at_the_fermi_level_percent": {"Te 5p": 72, "Pd 4d": 12, "Ir 5d": 9, "Te 5s": 3, "the rest": 4}, "states_at_the_fermi_level_per_eV_per_atom_of_its_element": {"Pd 4d": 0.21, "Ir 5d": 0.33, "Te 5s": 0.016, "Te 5p": 0.43}}, "structure": {"cell": {"a": 17.446, "b": 4.036, "c": 6.92, "beta": 98.64}, "sites": [["Pd", "4i", 0.333, 0, 0.6702], ["Ir", "2a", 0, 0, 0], ["Te", "4i", 0.1528, 0, 0.0668], ["Te", "4i", 0.1775, 0, 0.5926], ["Te", "4i", 0.4876, 0, 0.7469]], "relaxed_in": "r²SCAN+rVV10", "starting_structure": "a calculated one from the Alexandria database"}, "ground_state": {"method": "r²SCAN+rVV10", "program": "our DFT code", "energy_above_hull_meV_per_atom": 72, "magnetic_order": "none"}, "notes_on_the_results": {"notes": ["Within 1.5 eV of the Fermi level the density of states, per eV and atom and averaged over about 0.1 eV, is highest (1.02) at −1.35 eV. Within 1.5 eV of the Fermi level it is lowest (0.38) at −0.05 eV.", "The remaining notes are on the crystal's structure and ground state.", "The crystal lies 72 meV per atom above another structure of this formula, one built by analogy with a form of Pd₂AuTe₆, in space group P-31m."]}, "run_times": {"this_property": ["Our DFT code, r²SCAN+rVV10 single point with density of states (9 atoms, 405 k-points, 2,890-point k-mesh for the density of states): 87 s on 16 vCPUs (Intel Xeon)."]}}